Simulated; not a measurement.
{"what": "Decomposition of Al(CH3O)I2 in the gas", "formula": "AlCH3OI2", "about": "The first step by which one uncharged molecule falls into two, in the gas, which competes with atomic layer deposition. Routes of several steps, chains of radicals, reactions between molecules and those on surfaces weren't searched, and any of them can be far faster. The molecule is a precursor, a co-reactant or a possible by-product of a cycle that deposits a conductor, and may never have been made. Formulas show which atoms are joined, and no multiple bonds.", "method": {"program": "The DFT code, in Gaussian basis sets, with all electrons and scalar relativity (X2C), but for the values that are marked as in plane waves.", "search": "The learned potential OrbMol-v2 searched each species' shapes, conformers and spins. It also ranked the breaking of every bond outside a ring, and the usual eliminations, in which an atom or group moves through a ring of up to six to another that then leaves. It sought the saddles of up to six with low products. DFT followed the loss of each ligand from a metal, and what the potential found likeliest of the rest. Retro-ene steps, those that break two bonds of a ring, and most within one alkyl group weren't searched.", "structures": "The lowest few forms of each low spin, and the saddles, were relaxed in PBE0-D3(BJ), which also gave the harmonic vibrations. That used x2c-TZVPPall on C and H, and the energies' basis on other atoms.", "energies": "Single points on those structures, each with a search for lower electronic states, in x2c-TZVPPall (quadruple zeta from K on) with added diffuse functions, and with no counterpoise correction. Open shells are unrestricted, and so is a singlet where that lowers it. Each species has the spin that is lowest in ωB97M-V, which is the main method, and a saddle has the molecule's. ωB97M(2) is a double hybrid, which can fail badly for a partly filled d shell.", "CCSD(T)": "On restricted Hartree–Fock orbitals, in x2c-TZVPPall, plus MP2's change on going to x2c-QZVPPall with added diffuse functions. Hf to Hg instead have cc-pwCVTZ-PP and cc-pwCVQZ-PP, with core potentials. The valence is correlated, with any shells just under it. It isn't extrapolated to a complete basis.", "plane_waves": "Four functionals that are used on metals' surfaces are shown for comparison, and enter no rate. They are PAW single points on the same structures and spins, with 10 Å or more between periodic images, and cutoffs centred on 510 or 570 eV. RPBE has no dispersion, and optB88-vdW is close kin to rev-vdW-DF2, so their agreement shows little.", "thermal_terms": "An ideal gas of rigid rotors with unscaled harmonic vibrations, in one conformer. The entropy of modes under about 100 cm⁻¹ is damped by Grimme's formula. All the methods share these terms, and the spin–orbit shift.", "charges_and_bond_orders": "Intrinsic charges come from the DFT code's own form of intrinsic atomic orbitals, and bond orders are Wiberg–Mayer indices in similar orbitals.", "rates": "A channel with a saddle has transition-state theory's rate, with no tunnelling. One without is a rough ceiling, as no path was calculated: the equilibrium constant, times the rate at which its products would rejoin at every collision of hard spheres 5 Å across. That ceiling and kT/h cap every channel. A barrier to rejoining, a change of spin or the need to line up can make the real rate lower by powers of ten. Each is then slowed to 100 Pa of N2 by Lindemann and Hinshelwood's formula, with strong collisions and harmonic states. They're forward rates alone, and an error of 10 kJ/mol changes one 8-fold at 300 °C. The shared entropies' error can be tenfold too, and isn't in the spread."}, "check_against_measurements": "A check on 9 measured activation energies (of β-hydride elimination from alkyls of B, Al and Ga, and of the decay of SiH4, Si2H6 and GeH4) missed its marks, as only 5 gave a saddle in PBE0. With ωB97M-V added for such saddles, 9 of the same cases give one, and ωB97M-V is off by a mean of 10 kJ/mol (6.3%), and most on Si2H6, whose saddle lies under its products. Its changes between like molecules are 83% off, and too few are clear for a verdict. On 36 measured main-group bond enthalpies (nearly all to H, halogens or alkyls, and none of them to Ga or In), ωB97M-V is off by a mean of 10 kJ/mol (3.1%), and passes the marks that were set beforehand. Those had too few cases like this molecule's fastest channel to check it. Against 5 measured rates of silanes' and aluminium alkyls' eliminations at high pressure, the rates were off by a mean factor of 18.1 in ωB97M-V, 19.8 in PBE0-D3(BJ) and 86.0 in r²SCAN-D4. As free-energy barriers, in ωB97M-V, 8 differences between them of over 0.2 eV (0.68 on average) were 29% off, and 100% had the right sign. So ωB97M-V missed our pass mark (tenfold, with differences under 50% off and 85% right in sign). No transition metal's rate was checked, nor the slowing at low pressure.", "searched": {"starts_of_the_molecule": 28, "channels_ranked_by_the_learned_potential": 8, "saddles_sought": 1, "saddles_that_it_found": 1}, "channels": [{"reaction": "Al(CH3O)I2 → AlHI2 + HCHO", "how": "H moves from C to Al through a ring of 4 atoms, and the bond between that Al and O breaks", "products_less_the_molecule": {"enthalpy_at_298_K_kJ_per_mol": {"ωB97M-V": 215.2, "PBE0-D3(BJ)": 220.3, "r²SCAN-D4": 222.7, "ωB97M(2)": 213.4, "CCSD(T)": 215.5}, "agreement": "They agree on its sign, and span 9 kJ/mol, or 4% of ωB97M-V's.", "the_same_in_plane_waves": {"rev-vdW-DF2": 203.5, "r²SCAN+rVV10": 226.1, "optB88-vdW": 204.1, "RPBE": 177.3}, "PBE0-D3(BJ)_entropy_at_298_K_and_1_bar_J_per_mol_K": 146}, "saddle": {"notes": "It's the lowest of 16 tries with the learned potential, refined in PBE0-D3(BJ). It was followed downhill to both sides in PBE0-D3(BJ). In ωB97M-V's enthalpy it lies below the separate products.", "over_the_molecule": {"enthalpy_at_298_K_kJ_per_mol": {"ωB97M-V": 182.0, "PBE0-D3(BJ)": 181.0, "r²SCAN-D4": 175.6, "ωB97M(2)": 183.9, "CCSD(T)": 186.7}, "agreement": "They agree on its sign, and span 11 kJ/mol, or 6% of ωB97M-V's.", "the_same_in_plane_waves": {"rev-vdW-DF2": 168.2, "r²SCAN+rVV10": 175.1, "optB88-vdW": 167.7, "RPBE": 167.2}, "spin–orbit_shift_within_those_kJ_per_mol (self-consistent two-component PBE0's)": 0.1, "PBE0-D3(BJ)_entropy_at_298_K_and_1_bar_J_per_mol_K": -9}, "in_PBE0-D3(BJ)": {"imaginary_wavenumber_cm⁻¹": 379, "breaking": [{"bond": "C–H", "length_Å": 2.142, "PBE0_order": 0.12}, {"bond": "Al–O", "length_Å": 1.941, "PBE0_order": 0.34}], "forming": [{"bond": "Al–H", "length_Å": 1.629, "PBE0_order": 0.68}], "atoms_Å": "Al 0.000 0.000 0.000; C 0.804 -2.160 -0.707; H 1.100 -2.569 -1.680; H -0.836 -0.844 -1.114; H 0.000 -2.670 -0.163; O 1.471 -1.253 -0.184; I -0.924 -0.268 2.291; I 0.916 2.153 -0.797"}}, "forward_rate_at_300_°C": {"log10_per_s_in_100_Pa_of_N2": {"ωB97M-V": -3.9, "PBE0-D3(BJ)": -3.9, "r²SCAN-D4": -3.7, "ωB97M(2)": -4.1, "CCSD(T)": -4.3}, "in_ωB97M-V": {"at_high_pressure": {"log10_per_s": -3.8, "Arrhenius_energy_kJ_per_mol": 189, "log10_of_the_prefactor_per_s": 13.4}, "log10_of_the_share_of_10_Pa_of_this_reactant_that_this_step_alone_would_split_at_equilibrium": -3.9}}}, {"reaction": "Al(CH3O)I2 → Al(CH3O)I + I", "how": "a ligand leaves the metal", "products_less_the_molecule": {"enthalpy_at_298_K_kJ_per_mol": {"ωB97M-V": 329.2, "PBE0-D3(BJ)": 324.1, "r²SCAN-D4": 321.5, "ωB97M(2)": 334.4, "CCSD(T)": 335.1}, "agreement": "They agree on its sign, and span 14 kJ/mol, or 4% of ωB97M-V's.", "the_same_in_plane_waves": {"rev-vdW-DF2": 311.3, "r²SCAN+rVV10": 322.5, "optB88-vdW": 310.1, "RPBE": 291.2}, "spin–orbit_shift_within_those_kJ_per_mol (self-consistent two-component PBE0's)": -32.2, "PBE0-D3(BJ)_entropy_at_298_K_and_1_bar_J_per_mol_K": 134}, "ceiling_on_the_forward_rate_at_300_°C": {"log10_per_s_in_100_Pa_of_N2": {"ωB97M-V": -13.3, "PBE0-D3(BJ)": -12.8, "r²SCAN-D4": -12.6, "ωB97M(2)": -13.8, "CCSD(T)": -13.8}, "in_ωB97M-V": {"at_high_pressure": {"log10_per_s": -13.3, "Arrhenius_energy_kJ_per_mol": 329, "log10_of_the_prefactor_per_s": 16.7}, "log10_of_the_share_of_10_Pa_of_this_reactant_that_this_step_alone_would_split_at_equilibrium": -9.4}}}, {"reaction": "Al(CH3O)I2 → AlI2 + CH3O", "how": "a ligand leaves the metal", "products_less_the_molecule": {"enthalpy_at_298_K_kJ_per_mol": {"ωB97M-V": 453.9, "PBE0-D3(BJ)": 423.5, "r²SCAN-D4": 423.1, "ωB97M(2)": 457.6, "CCSD(T)": 463.3}, "agreement": "They agree on its sign, and span 40 kJ/mol, or 9% of ωB97M-V's.", "the_same_in_plane_waves": {"rev-vdW-DF2": 422.7, "r²SCAN+rVV10": 426.5, "optB88-vdW": 423.6, "RPBE": 385.4}, "spin–orbit_shift_within_those_kJ_per_mol (self-consistent two-component PBE0's)": -2.0, "PBE0-D3(BJ)_entropy_at_298_K_and_1_bar_J_per_mol_K": 161}, "ceiling_on_the_forward_rate_at_300_°C": {"log10_per_s_in_100_Pa_of_N2": {"ωB97M-V": -22.9, "PBE0-D3(BJ)": -20.1, "r²SCAN-D4": -20.1, "ωB97M(2)": -23.2, "CCSD(T)": -23.7}, "in_ωB97M-V": {"at_high_pressure": {"log10_per_s": -22.9, "Arrhenius_energy_kJ_per_mol": 454, "log10_of_the_prefactor_per_s": 18.5}, "log10_of_the_share_of_10_Pa_of_this_reactant_that_this_step_alone_would_split_at_equilibrium": -14.4}}}], "these_channels_together": {"conditions": "10 Pa of the vapour in 100 Pa of N2. In ωB97M-V at 300 °C the fastest is Al(CH3O)I2 → AlHI2 + HCHO, which has the rate of its saddle. It's for single molecules, with no oligomer counted.", "fastest_of_them_at_300_°C": "the same in every method", "log10_of_the_forward_rate_per_s": {"100 °C": {"ωB97M-V": -13.1, "PBE0-D3(BJ)": -13.4, "r²SCAN-D4": -13.7, "ωB97M(2)": -13.3, "CCSD(T)": -13.7}, "200 °C": {"ωB97M-V": -7.5, "PBE0-D3(BJ)": -7.5, "r²SCAN-D4": -7.4, "ωB97M(2)": -7.7, "CCSD(T)": -8.0}, "300 °C": {"ωB97M-V": -3.9, "PBE0-D3(BJ)": -3.9, "r²SCAN-D4": -3.7, "ωB97M(2)": -4.1, "CCSD(T)": -4.3}, "400 °C": {"ωB97M-V": -1.4, "PBE0-D3(BJ)": -1.4, "r²SCAN-D4": -1.2, "ωB97M(2)": -1.5, "CCSD(T)": -1.7}}, "spread_across_methods_in_powers_of_ten": {"100 °C": 0.6, "200 °C": 0.6, "300 °C": 0.6, "400 °C": 0.5}, "°C_at_which_the_forward_rate_reaches_0.01_per_s": {"ωB97M-V": 370, "PBE0-D3(BJ)": 370, "r²SCAN-D4": 365, "ωB97M(2)": 375, "CCSD(T)": 385}, "°C_at_which_Al(CH3O)I2 → AlHI2 + HCHO_alone_would_split_1%_of_10_Pa_of_its_reactant_at_equilibrium": {"ωB97M-V": 430, "PBE0-D3(BJ)": 450, "r²SCAN-D4": 455, "ωB97M(2)": 425, "CCSD(T)": 435}}, "species": [{"species": "Al(CH3O)I2", "spin_in_ωB97M-V": "singlet", "in_PBE0-D3(BJ)": {"ligands": [{"ligand": "CH3O", "count": 1, "distances_Å": {"Al–O": [1.669]}, "summed_bond_order": 0.8, "intrinsic_charge_e": -0.47}, {"ligand": "I", "count": 1, "distances_Å": {"Al–I": [2.445]}, "summed_bond_order": 1.12, "intrinsic_charge_e": -0.17}, {"ligand": "I", "count": 1, "distances_Å": {"Al–I": [2.459]}, "summed_bond_order": 1.07, "intrinsic_charge_e": -0.2}], "centre's_charge_e": {"intrinsic": 0.84, "Bader": 2.3}, "dipole_moment_D": 1.27, "highest_filled_level_eV": -7.78, "orbital_gap_eV": 6.34, "zero_point_energy_kJ_per_mol": 116.3, "entropy_at_298_K_J_per_mol_K": 399, "atoms_Å": "Al 0.000 0.000 0.000; C 0.712 -2.132 -1.730; H 1.746 -2.481 -1.779; H 0.537 -1.449 -2.567; H 0.052 -2.996 -1.845; O 0.478 -1.523 -0.489; I -0.228 0.442 2.394; I -0.456 1.737 -1.680"}}, {"species": "Al(CH3O)I", "spin_in_ωB97M-V": "doublet", "in_PBE0-D3(BJ)": {"ligands": [{"ligand": "CH3O", "count": 1, "distances_Å": {"Al–O": [1.678]}, "summed_bond_order": 0.85, "intrinsic_charge_e": -0.48}, {"ligand": "I", "count": 1, "distances_Å": {"Al–I": [2.511]}, "summed_bond_order": 1.12, "intrinsic_charge_e": -0.22}], "centre's_charge_e": {"intrinsic": 0.69, "Bader": 1.58}, "atoms_Å": "Al 0.000 0.000 0.000; C -1.351 0.432 -2.498; H -0.786 0.428 -3.433; H -1.833 -0.544 -2.379; H -2.130 1.195 -2.571; O -0.495 0.729 -1.428; I -0.920 -2.260 0.596"}}, {"species": "I", "spin_in_ωB97M-V": "doublet"}, {"species": "AlI2", "spin_in_ωB97M-V": "doublet", "in_PBE0-D3(BJ)": {"ligands": [{"ligand": "I", "count": 2, "distances_Å": {"Al–I": [2.493]}, "summed_bond_order": 1.17, "intrinsic_charge_e": -0.17}], "centre's_charge_e": {"intrinsic": 0.34, "Bader": 1.42}, "atoms_Å": "Al 0.000 0.000 0.000; I 1.438 1.149 1.682; I 0.292 -2.440 -0.414"}}, {"species": "CH3O", "spin_in_ωB97M-V": "doublet", "in_PBE0-D3(BJ)": {"bond_lengths_Å": {"C–H": [1.1, 1.11], "C–O": [1.35]}, "atoms_Å": "C 0.000 0.000 0.000; H 0.442 -0.913 -0.423; H -1.065 0.090 -0.254; H 0.047 -0.116 1.100; O 0.713 1.119 -0.273"}}, {"species": "AlHI2", "spin_in_ωB97M-V": "singlet", "in_PBE0-D3(BJ)": {"ligands": [{"ligand": "H", "count": 1, "distances_Å": {"Al–H": [1.568]}, "summed_bond_order": 0.88, "intrinsic_charge_e": -0.21}, {"ligand": "I", "count": 2, "distances_Å": {"Al–I": [2.459]}, "summed_bond_order": 1.13, "intrinsic_charge_e": -0.18}], "centre's_charge_e": {"intrinsic": 0.57, "Bader": 2.17}, "atoms_Å": "Al 0.000 0.000 0.000; H -0.079 -0.419 1.509; I -1.718 1.458 -0.985; I 1.841 -0.797 -1.423"}}, {"species": "HCHO", "spin_in_ωB97M-V": "singlet", "in_PBE0-D3(BJ)": {"bond_lengths_Å": {"C–H": [1.11], "C–O": [1.2]}, "atoms_Å": "C 0.000 0.000 0.000; H -0.018 0.589 0.937; H -0.346 -1.049 0.077; O 0.372 0.470 -1.035"}}], "relaxed_again_in_plane_waves": {"method": "From the same search, relaxed in rev-vdW-DF2 with the spin held, and with vibrations by finite differences. Its entropy is harmonic, at 1 bar, with softer modes raised to 50 cm⁻¹.", "species": [{"species": "Al(CH3O)I2", "in_rev-vdW-DF2": {"spin": "singlet", "entropy_at_298_K_J_per_mol_K": 411, "wavenumbers_cm⁻¹_(imaginary_as_negative)": "69 76 79 90 185 194 242 434 717 1112 1146 1167 1436 1448 1453 2914 2978 2991"}}]}, "run_times": ["search over shapes, conformers and spins, with the learned potential OrbMol-v2, 6 runs (3 to 8 atoms): 10 to 40 s each on 4 vCPUs (AMD EPYC, Intel Xeon).", "rev-vdW-DF2 relaxations and vibrations in plane waves, in the DFT code (8 atoms): 757 s on 8 vCPUs (AMD EPYC).", "single points in four functionals in plane waves, in the DFT code, 9 runs (1 to 8 atoms): 43 to 297 s each on 8 vCPUs (AMD EPYC).", "PBE0-D3(BJ) relaxations and vibrations, in the DFT code, 7 runs (1 to 8 atoms): 8 to 561 s each on 4 vCPUs (AMD EPYC).", "single points in four functionals, with PBE0's charges and bond orders, in the DFT code, 8 runs (1 to 8 atoms): 8 to 140 s each on 4 vCPUs (AMD EPYC).", "survey of the ways to fall apart, with the learned potential OrbMol-v2 (8 atoms): 36 s on 4 vCPUs (AMD EPYC).", "PBE0 single points without and with spin–orbit coupling, in the DFT code, 8 runs (1 to 8 atoms): 5 to 37 s each on 4 vCPUs (AMD EPYC).", "CCSD(T) in a triple-zeta basis, and MP2 in a quadruple-zeta one, in the DFT code, 2 runs (8 atoms): 26 to 58 s each on 16 vCPUs (AMD EPYC).", "CCSD(T) in a triple-zeta basis, and MP2 in a quadruple-zeta one, in the DFT code, 3 runs (3 to 7 atoms): 10 to 124 s each on 8 vCPUs (AMD EPYC).", "CCSD(T) in a triple-zeta basis, and MP2 in a quadruple-zeta one, in the DFT code, 3 runs (1 to 5 atoms): 4 to 20 s each on 4 vCPUs (AMD EPYC).", "search for a saddle point, with the learned potential OrbMol-v2 (8 atoms): 95 s on 4 vCPUs (AMD EPYC).", "PBE0-D3(BJ) saddle search and vibrations, in the DFT code (8 atoms): 1,028 s on 4 vCPUs (AMD EPYC)."]}